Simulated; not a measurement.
{"material": "GdSi on GaSb(001)", "family": "semiconductors under one contact", "design": {"semiconductor": "GaSb", "face": "(001)", "contact": "GdSi"}, "name": "GdSi on GaSb(001)", "semiconductor": "GaSb", "semiconductor_face": "(001)", "contact": "GdSi", "contact_structure": "FeB type", "contact_space_group": "Pnma", "spin": "none, so any magnetic order is left out", "terminating_element": null, "segregated_element": null, "method": "Periodic cells of alternating semiconductor and contact, each with two interfaces and its own orientation of the contact, which takes the strain. The learned potential PET-MAD chose each cell's endings and arrangement. Our DFT code then relaxed all but the semiconductor's middle in r²SCAN (PAW, 480 eV). A barrier joins r²SCAN's Fermi level to the bulk's HSE06 band edges through the electrostatic potential in that middle, with spin–orbit coupling in the valence edge. It and the interface energy are means of the cell's two interfaces. The interface energy is against the bulk semiconductor and the strained contact, whose strain energy is the learned potential's, at the chemical potentials given, which are in the middle of any range that is left free, and against the pure element for any added atoms. That with no reservoir has each cell at the potentials that favour it least, of those that the two crystals allow. A relaxation has settled once its forces are under 0.12 eV/Å and the next step promises under 0.03 eV, or once they are under 0.35 eV/Å and two steps have gained under 0.03 eV.", "check_against_measurements": {"summary": "The calculated electron barriers were compared with 84 published values, for cleanly laid metals and a few silicides on 16 semiconductors, and their difference between two semiconductors under one contact was 0.42 eV off (root mean square), or 0.38 eV without two partly finished cases. Diamond, SiC, GaN and ZnO were then set aside, as their barriers had been 0.6 to 1.2 eV off in separate checks of changing the contact, and on the other eleven it was 0.30 eV off, against 0.58 eV for predicting none, with barriers that were 0.16 eV too low on average, and nearly 0.4 eV on ZnS, ZnTe and CdTe. The difference between two contacts on one III–V crystal was worse than predicting none, and so was that between two nitrides or other such compounds on Si or Ge. On Ge, counting a later comparison, six of the seven contacts that were calculated under 0.35 eV measure 0.49 to 0.60. The ordered alloys, InAs, GaSb, AlSb, AlP, BP, BAs, BeTe, CdSe, the polar faces of CdS, compound contacts on any of these but Si and Ge, hole barriers, interface energies and the effect of changing the face are unchecked.", "properties": {"electron barrier": {"bar": "missed, with an error in a change of 0.42 eV, against a bar of 0.40 and 1.50 for predicting no change, once two partly finished cases are counted", "least_change_taken_as_resolved": "0.45 eV"}}, "failed": {"a barrier's change between two contacts on one III–V crystal": "an error in a change of 0.22 eV, against a bar of 0.40 and 0.17 for predicting no change", "a barrier's change between two nitrides or other such compounds on Si or Ge": "an error in a change of 0.36 eV, against a bar of 0.40 and 0.26 for predicting no change"}}, "known_limit": "Where our DFT code holds a lanthanide's 4f shell in the core, it uses pslibrary's PAW files with an added f projector. That projector was set by agreement with VASP, so a repeat in VASP isn't wholly independent.", "notes": ["the 4f electrons of Gd are held in the core, as for a trivalent atom", "every interface is clean and at 0 K; the search lets the outer 3 to 4 Å of each crystal mix, which for a reactive metal can take up most or all of the contact, as that may be only 11 Å thick", "the search is short and can miss the lowest arrangement, and the barriers have no image lowering or band bending", "the k-mesh is shifted to leave out the zone's centre, so states at a band's very edge aren't sampled; a negative barrier means that the Fermi level lies in the band, and its size is rough", "VASP supplied the band edges' small steps from the k-mesh to the true extrema, and the spin–orbit shift", "the learned potential was given Y in place of Gd"], "caution": "Some of these results are doubtful; see the notes after them.", "electron_barrier_eV": 0.24, "hole_barrier_eV": 0.3, "hse06_band_gap_eV": 0.54, "interface_energy_J_per_m2": 0.01, "interface_energy_with_no_reservoir_J_per_m2": 0.89, "values_are": "means over the cells", "cells_without_a_result": 0, "barrier_standard_error_eV": 0.1, "barrier_standard_error_is": "from the 0.14 eV by which such a contact's cells usually scatter", "chemical_potentials_against_the_elements_eV": {"Ga": -0.23, "Sb": -0.23, "Gd": -0.91, "Si": -0.91}, "cells": [{"contact_face": "(100)", "contact_strains_percent": [1.1, 0.5], "area_angstrom2": 112.8, "formula": "Ga48Gd50Sb55Si40", "electron_barrier_eV": 0.33, "hole_barrier_eV": 0.21, "interface_energy_J_per_m2": 0.19, "k_mesh": [4, 2, 1], "largest_force_eV_per_angstrom": 0.047, "relaxation_settled": true, "thickest_mixed_layer_angstrom": 2.6, "contact_atoms": 90, "contact_atoms_over_3.6_angstrom_from_the_semiconductors": 67, "structure_from_the_learned_potential": {"lattice_angstrom": [[4.336, 8.672, 0.0], [-8.672, 8.672, 0.0], [-1.959, 6.513, 44.704]], "species": ["Si", "Si", "Si", "Si", "Si", "Si", "Si", "Si", "Si", "Si", "Gd", "Gd", "Gd", "Gd", "Gd", "Ga", "Gd", "Gd", "Gd", "Sb", "Sb", "Sb", "Sb", "Sb", "Sb", "Sb", "Gd", "Ga", "Ga", "Ga", "Ga", "Ga", "Sb", "Sb", "Sb", "Sb", "Sb", "Sb", "Ga", "Ga", "Ga", "Ga", "Ga", "Ga", "Sb", "Sb", "Sb", "Sb", "Sb", "Sb", "Ga", "Ga", "Ga", "Ga", "Ga", "Ga", "Sb", "Sb", "Sb", "Sb", "Sb", "Sb", "Ga", "Ga", "Ga", "Ga", "Ga", "Ga", "Sb", "Sb", "Sb", "Sb", "Sb", "Sb", "Ga", "Ga", "Ga", "Ga", "Ga", "Ga", "Sb", "Sb", "Sb", "Sb", "Sb", "Sb", "Ga", "Ga", "Ga", "Ga", "Ga", "Ga", "Sb", "Sb", "Sb", "Sb", "Sb", "Sb", "Ga", "Ga", "Ga", "Ga", "Ga", "Ga", "Sb", "Sb", "Sb", "Sb", "Sb", "Sb", "Ga", "Ga", "Ga", "Ga", "Ga", "Ga", "Gd", "Sb", "Sb", "Sb", "Sb", "Sb", "Sb", "Gd", "Gd", "Gd", "Gd", "Gd", "Gd", "Gd", "Gd", "Gd", "Gd", "Si", "Si", "Si", "Si", "Si", "Si", "Si", "Si", "Si", "Si", "Gd", "Gd", "Gd", "Gd", "Gd", "Gd", "Gd", "Gd", "Gd", "Gd", "Si", "Si", "Si", "Si", "Si", "Si", "Si", "Si", "Si", "Si", "Gd", "Gd", "Gd", "Gd", "Gd", "Gd", "Gd", "Gd", "Gd", "Gd", "Si", "Si", "Si", "Si", "Si", "Si", "Si", "Si", "Si", "Si", "Gd", "Gd", "Gd", "Gd", "Gd", "Gd", "Gd", "Gd", "Gd", "Gd"], "cartesian_positions_angstrom": [[1.279, 8.663, -17.614], [0.334, 1.713, -17.557], [-4.844, 12.105, -17.524], [-1.306, 13.844, -17.389], [-2.24, 6.863, -17.393], [1.47, 3.817, -17.003], [-1.101, 9.076, -16.896], [-2.008, 2.11, -16.911], [-3.85, 14.256, -16.821], [-4.578, 7.408, -16.802], [0.22, 6.445, -15.966], [-5.883, 9.911, -15.933], [-2.47, 11.658, -15.848], [3.567, 8.288, -15.73], [-3.298, 4.653, -15.605], [0.838, 9.193, -14.864], [-6.445, 6.532, -14.735], [-5.772, 13.164, -14.597], [-2.643, 8.275, -14.536], [-0.524, 4.312, -13.984], [0.753, 1.566, -13.746], [-0.387, 11.292, -13.581], [-4.209, 10.778, -13.298], [-4.534, 15.452, -12.939], [-4.193, 6.238, -12.86], [-0.131, 6.922, -12.852], [-1.98, 2.052, -12.443], [-6.362, 10.696, -11.638], [-2.161, 10.906, -11.583], [-2.215, 15.188, -11.491], [2.073, 6.606, -11.274], [-2.183, 6.522, -11.177], [-2.145, 4.145, -10.071], [2.104, 4.241, -10.063], [-2.196, 13.019, -9.982], [2.162, 8.866, -9.954], [-6.452, 8.663, -9.946], [-2.137, 8.806, -9.897], [-4.287, 4.326, -8.499], [-4.394, 12.996, -8.481], [-0.052, 4.288, -8.463], [-0.007, 0.007, -8.446], [0.048, 8.711, -8.377], [-4.314, 8.702, -8.383], [0.008, 2.156, -6.888], [0.003, 6.482, -6.926], [-0.002, 10.88, -6.88], [-4.325, 6.488, -6.921], [-4.346, 10.87, -6.886], [-4.342, 15.166, -6.928], [-2.168, 15.176, -5.366], [-6.504, 10.84, -5.366], [2.168, 6.504, -5.366], [2.168, 10.84, -5.366], [-2.168, 6.504, -5.366], [-2.168, 10.84, -5.366], [-6.504, 8.672, -3.833], [-6.504, 13.008, -3.833], [2.168, 8.672, -3.833], [-2.168, 4.336, -3.833], [-2.168, 8.672, -3.833], [-2.168, 13.008, -3.833], [0.0, 13.008, -2.3], [-4.336, 8.672, -2.3], [-4.336, 13.008, -2.3], [4.336, 8.672, -2.3], [0.0, 4.336, -2.3], [0.0, 8.672, -2.3], [-4.336, 6.504, -0.766], [-4.336, 10.84, -0.766], [-4.336, 15.176, -0.766], [0.0, 2.168, -0.766], [0.0, 6.504, -0.766], [0.0, 10.84, -0.766], [2.168, 10.84, 0.766], [-2.168, 6.504, 0.766], [-2.168, 10.84, 0.766], [-2.168, 15.176, 0.766], [-6.504, 10.84, 0.766], [2.168, 6.504, 0.766], [-2.168, 4.336, 2.3], [-2.168, 8.672, 2.3], [-2.168, 13.008, 2.3], [-6.504, 8.672, 2.3], [-6.504, 13.008, 2.3], [2.168, 8.672, 2.3], [4.336, 8.672, 3.833], [0.0, 4.336, 3.833], [0.0, 8.672, 3.833], [0.0, 13.008, 3.833], [-4.336, 8.672, 3.833], [-4.336, 13.008, 3.833], [0.0, 2.168, 5.366], [0.0, 6.504, 5.366], [0.0, 10.84, 5.366], [-4.336, 6.504, 5.366], [-4.336, 10.84, 5.366], [-4.336, 15.176, 5.366], [-2.16, 15.142, 7.003], [-6.524, 10.752, 6.814], [2.191, 6.546, 6.846], [2.142, 10.742, 6.884], [-2.199, 6.566, 6.924], [-2.122, 10.942, 6.948], [-6.286, 12.969, 8.16], [-2.219, 8.761, 8.455], [-6.517, 8.714, 8.473], [-2.34, 4.251, 8.413], [2.193, 8.628, 8.594], [-2.098, 13.02, 8.687], [0.147, 4.305, 9.415], [-4.392, 9.616, 9.831], [-4.389, 12.219, 9.937], [-0.134, 8.46, 10.056], [-8.5, 8.728, 10.285], [-4.307, 4.611, 10.53], [-1.994, 2.24, 10.81], [-0.405, 6.034, 11.247], [1.001, 2.601, 11.301], [-5.547, 13.991, 11.774], [-0.45, 10.392, 11.949], [-3.05, 15.546, 12.001], [-4.054, 8.435, 12.146], [-1.807, 12.934, 13.06], [-5.199, 11.105, 13.085], [-2.748, 5.919, 13.095], [0.984, 7.834, 13.175], [-0.042, 0.693, 13.35], [0.392, 4.309, 14.108], [-2.203, 9.486, 14.349], [1.294, 11.171, 14.417], [-5.756, 7.733, 14.505], [-4.774, 14.683, 14.577], [-0.962, 6.971, 15.299], [-4.446, 5.163, 15.332], [-3.512, 12.109, 15.339], [-6.97, 10.443, 15.388], [2.523, 8.631, 15.481], [-1.98, 4.77, 15.911], [1.39, 6.449, 15.974], [-1.15, 11.679, 15.988], [-4.599, 9.964, 16.031], [-8.094, 8.256, 16.12], [-2.465, 14.308, 17.15], [-0.72, 2.217, 17.093], [-3.336, 7.381, 17.101], [-5.952, 12.598, 17.111], [0.116, 9.123, 17.103], [-2.898, 10.864, 18.25], [3.136, 7.372, 18.261], [-3.756, 3.926, 18.205], [-6.357, 9.14, 18.271], [-0.327, 5.658, 18.23], [-4.194, 13.41, 19.352], [1.893, 9.951, 19.335], [-5.04, 6.478, 19.346], [1.017, 3.013, 19.336], [-1.577, 8.212, 19.333], [-0.486, 10.393, 19.941], [-3.105, 15.585, 19.956], [-1.367, 3.451, 19.945], [-3.958, 8.65, 19.948], [2.087, 5.179, 19.957], [-1.778, 12.935, 21.029], [-0.042, 0.797, 21.045], [-2.64, 5.998, 21.039], [-5.251, 11.202, 21.04], [0.829, 7.737, 21.047], [-2.207, 9.474, 22.173], [-4.816, 14.671, 22.197], [1.268, 11.205, 22.189], [-5.685, 7.736, 22.179], [0.391, 4.261, 22.198], [-3.546, 12.125, 23.275], [2.55, 8.656, 23.288], [-4.409, 5.174, 23.258], [-7.007, 10.395, 23.287], [-0.922, 6.901, 23.27], [-1.154, 11.68, 23.864], [-8.076, 8.21, 23.894], [-2.011, 4.744, 23.901], [-4.622, 9.954, 23.865], [1.456, 6.47, 23.909], [-2.486, 14.308, 24.997], [-0.716, 2.203, 25.021], [-3.34, 7.397, 24.912], [-5.944, 12.602, 25.018], [0.13, 9.114, 24.941], [-2.936, 10.851, 26.074], [3.181, 7.404, 26.135], [-3.793, 3.944, 26.116], [-6.357, 9.153, 26.104], [-0.326, 5.655, 26.184]]}, "structure_relaxed_in_r2scan": {"lattice_angstrom": [[4.336, 8.672, 0.0], [-8.672, 8.672, 0.0], [-1.975, 6.5, 44.848]], "species": ["Si", "Si", "Si", "Si", "Si", "Si", "Si", "Si", "Si", "Si", "Gd", "Gd", "Gd", "Gd", "Gd", "Ga", "Gd", "Gd", "Gd", "Sb", "Sb", "Sb", "Sb", "Sb", "Sb", "Sb", "Gd", "Ga", "Ga", "Ga", "Ga", "Ga", "Sb", "Sb", "Sb", "Sb", "Sb", "Sb", "Ga", "Ga", "Ga", "Ga", "Ga", "Ga", "Sb", "Sb", "Sb", "Sb", "Sb", "Sb", "Ga", "Ga", "Ga", "Ga", "Ga", "Ga", "Sb", "Sb", "Sb", "Sb", "Sb", "Sb", "Ga", "Ga", "Ga", "Ga", "Ga", "Ga", "Sb", "Sb", "Sb", "Sb", "Sb", "Sb", "Ga", "Ga", "Ga", "Ga", "Ga", "Ga", "Sb", "Sb", "Sb", "Sb", "Sb", "Sb", "Ga", "Ga", "Ga", "Ga", "Ga", "Ga", "Sb", "Sb", "Sb", "Sb", "Sb", "Sb", "Ga", "Ga", "Ga", "Ga", "Ga", "Ga", "Sb", "Sb", "Sb", "Sb", "Sb", "Sb", "Ga", "Ga", "Ga", "Ga", "Ga", "Ga", "Gd", "Sb", "Sb", "Sb", "Sb", "Sb", "Sb", "Gd", "Gd", "Gd", "Gd", "Gd", "Gd", "Gd", "Gd", "Gd", "Gd", "Si", "Si", "Si", "Si", "Si", "Si", "Si", "Si", "Si", "Si", "Gd", "Gd", "Gd", "Gd", "Gd", "Gd", "Gd", "Gd", "Gd", "Gd", "Si", "Si", "Si", "Si", "Si", "Si", "Si", "Si", "Si", "Si", "Gd", "Gd", "Gd", "Gd", "Gd", "Gd", "Gd", "Gd", "Gd", "Gd", "Si", "Si", "Si", "Si", "Si", "Si", "Si", "Si", "Si", "Si", "Gd", "Gd", "Gd", "Gd", "Gd", "Gd", "Gd", "Gd", "Gd", "Gd"], "cartesian_positions_angstrom": [[1.326, 8.651, -17.664], [0.375, 1.715, -17.56], [-4.818, 12.132, -17.526], [-1.3, 13.847, -17.399], [-2.191, 6.876, -17.417], [1.488, 3.826, -17.02], [-1.073, 9.082, -16.944], [-1.974, 2.118, -16.938], [-3.816, 14.268, -16.836], [-4.547, 7.37, -16.839], [0.276, 6.465, -15.939], [-5.806, 9.915, -15.954], [-2.453, 11.664, -15.796], [3.602, 8.298, -15.755], [-3.268, 4.639, -15.6], [0.84, 9.353, -15.07], [-6.442, 6.581, -14.732], [-5.819, 13.101, -14.527], [-2.624, 8.242, -14.519], [-0.522, 4.34, -13.931], [0.835, 1.528, -13.787], [-0.362, 11.298, -13.523], [-4.197, 10.746, -13.246], [-4.548, 15.425, -12.929], [-4.229, 6.266, -12.825], [-0.151, 6.985, -12.817], [-1.924, 1.95, -12.495], [-6.366, 10.659, -11.616], [-2.151, 10.91, -11.551], [-2.24, 15.191, -11.448], [2.049, 6.598, -11.264], [-2.186, 6.502, -11.157], [-2.157, 4.112, -10.086], [2.091, 4.226, -10.065], [-2.201, 13.018, -9.951], [2.158, 8.846, -9.922], [-6.465, 8.656, -9.902], [-2.157, 8.793, -9.882], [-4.28, 4.32, -8.491], [-4.408, 12.99, -8.48], [-0.069, 4.28, -8.469], [-0.015, 0.006, -8.414], [0.029, 8.706, -8.368], [-4.319, 8.704, -8.359], [0.006, 2.163, -6.878], [0.001, 6.474, -6.924], [-0.004, 10.875, -6.874], [-4.323, 6.482, -6.912], [-4.351, 10.873, -6.874], [-4.345, 15.158, -6.918], [-2.168, 15.176, -5.366], [-6.504, 10.84, -5.366], [2.168, 6.504, -5.366], [2.168, 10.84, -5.366], [-2.168, 6.504, -5.366], [-2.168, 10.84, -5.366], [-6.504, 8.672, -3.833], [-6.504, 13.008, -3.833], [2.168, 8.672, -3.833], [-2.168, 4.336, -3.833], [-2.168, 8.672, -3.833], [-2.168, 13.008, -3.833], [0.0, 13.008, -2.3], [-4.336, 8.672, -2.3], [-4.336, 13.008, -2.3], [4.336, 8.672, -2.3], [0.0, 4.336, -2.3], [0.0, 8.672, -2.3], [-4.336, 6.504, -0.766], [-4.336, 10.84, -0.766], [-4.336, 15.176, -0.766], [0.0, 2.168, -0.766], [0.0, 6.504, -0.766], [0.0, 10.84, -0.766], [2.168, 10.84, 0.766], [-2.168, 6.504, 0.766], [-2.168, 10.84, 0.766], [-2.168, 15.176, 0.766], [-6.504, 10.84, 0.766], [2.168, 6.504, 0.766], [-2.168, 4.336, 2.3], [-2.168, 8.672, 2.3], [-2.168, 13.008, 2.3], [-6.504, 8.672, 2.3], [-6.504, 13.008, 2.3], [2.168, 8.672, 2.3], [4.336, 8.672, 3.833], [0.0, 4.336, 3.833], [0.0, 8.672, 3.833], [0.0, 13.008, 3.833], [-4.336, 8.672, 3.833], [-4.336, 13.008, 3.833], [0.0, 2.168, 5.366], [0.0, 6.504, 5.366], [0.0, 10.84, 5.366], [-4.336, 6.504, 5.366], [-4.336, 10.84, 5.366], [-4.336, 15.176, 5.366], [-2.161, 15.166, 6.998], [-6.53, 10.737, 6.8], [2.189, 6.582, 6.838], [2.137, 10.751, 6.858], [-2.193, 6.561, 6.911], [-2.124, 10.96, 6.936], [-6.327, 12.981, 8.105], [-2.274, 8.77, 8.418], [-6.57, 8.727, 8.499], [-2.351, 4.254, 8.36], [2.174, 8.666, 8.55], [-2.1, 13.043, 8.673], [0.13, 4.283, 9.395], [-4.426, 9.638, 9.831], [-4.437, 12.249, 9.853], [-0.164, 8.485, 9.955], [-8.579, 8.715, 10.314], [-4.266, 4.749, 10.457], [-1.978, 2.316, 10.843], [-0.46, 6.079, 11.148], [1.067, 2.624, 11.276], [-5.521, 14.015, 11.746], [-0.447, 10.338, 11.914], [-2.982, 15.516, 11.956], [-3.982, 8.413, 12.093], [-1.748, 12.899, 13.06], [-5.165, 11.1, 13.068], [-2.704, 5.885, 13.12], [1.028, 7.772, 13.127], [0.012, 0.68, 13.305], [0.41, 4.288, 14.058], [-2.174, 9.45, 14.349], [1.329, 11.167, 14.376], [-5.719, 7.712, 14.472], [-4.729, 14.657, 14.563], [-0.924, 6.95, 15.315], [-4.406, 5.148, 15.366], [-3.483, 12.095, 15.362], [-6.959, 10.442, 15.385], [2.557, 8.624, 15.471], [-1.954, 4.762, 15.937], [1.435, 6.432, 15.969], [-1.114, 11.659, 15.998], [-4.589, 9.954, 16.02], [-8.067, 8.244, 16.115], [-2.433, 14.302, 17.166], [-0.706, 2.21, 17.121], [-3.31, 7.381, 17.126], [-5.935, 12.594, 17.127], [0.141, 9.116, 17.122], [-2.887, 10.859, 18.268], [3.156, 7.376, 18.283], [-3.731, 3.926, 18.239], [-6.343, 9.148, 18.291], [-0.306, 5.66, 18.25], [-4.17, 13.41, 19.396], [1.909, 9.95, 19.384], [-5.023, 6.475, 19.391], [1.038, 3.009, 19.388], [-1.554, 8.21, 19.387], [-0.472, 10.388, 19.972], [-3.085, 15.579, 19.986], [-1.347, 3.446, 19.978], [-3.941, 8.647, 19.982], [2.11, 5.177, 19.986], [-1.752, 12.93, 21.094], [-0.018, 0.79, 21.109], [-2.616, 5.99, 21.097], [-5.223, 11.196, 21.103], [0.858, 7.73, 21.106], [-2.185, 9.469, 22.235], [-4.795, 14.672, 22.255], [1.282, 11.203, 22.245], [-5.664, 7.733, 22.239], [0.418, 4.261, 22.253], [-3.527, 12.121, 23.358], [2.564, 8.647, 23.375], [-4.386, 5.163, 23.342], [-6.989, 10.396, 23.369], [-0.9, 6.896, 23.352], [-1.145, 11.679, 23.953], [-8.065, 8.224, 23.974], [-1.998, 4.739, 23.966], [-4.609, 9.956, 23.95], [1.475, 6.473, 23.988], [-2.475, 14.318, 25.09], [-0.7, 2.202, 25.116], [-3.325, 7.397, 25.009], [-5.933, 12.609, 25.125], [0.143, 9.117, 25.05], [-2.93, 10.864, 26.19], [3.203, 7.422, 26.247], [-3.775, 3.932, 26.202], [-6.348, 9.162, 26.221], [-0.324, 5.653, 26.268]]}}, {"contact_face": "(100)", "contact_strains_percent": [6.5, 5.9], "area_angstrom2": 75.2, "formula": "Ga32Gd27Sb37Si18", "electron_barrier_eV": 0.15, "hole_barrier_eV": 0.38, "interface_energy_J_per_m2": -0.16, "k_mesh": [4, 2, 1], "largest_force_eV_per_angstrom": 0.082, "relaxation_settled": true, "thickest_mixed_layer_angstrom": 2.6, "contact_atoms": 45, "contact_atoms_over_3.6_angstrom_from_the_semiconductors": 30, "structure_from_the_learned_potential": {"lattice_angstrom": [[4.336, 4.336, 0.0], [-8.672, 8.672, 0.0], [-1.292, 3.036, 41.075]], "species": ["Si", "Si", "Si", "Si", "Si", "Si", "Gd", "Gd", "Gd", "Gd", "Gd", "Gd", "Sb", "Sb", "Sb", "Sb", "Ga", "Sb", "Ga", "Ga", "Ga", "Gd", "Sb", "Sb", "Sb", "Sb", "Ga", "Ga", "Ga", "Ga", "Sb", "Sb", "Sb", "Sb", "Ga", "Ga", "Ga", "Ga", "Sb", "Sb", "Sb", "Sb", "Ga", "Ga", "Ga", "Ga", "Sb", "Sb", "Sb", "Sb", "Ga", "Ga", "Ga", "Ga", "Sb", "Sb", "Sb", "Sb", "Ga", "Ga", "Ga", "Ga", "Sb", "Sb", "Sb", "Sb", "Ga", "Ga", "Ga", "Ga", "Sb", "Sb", "Sb", "Sb", "Ga", "Ga", "Ga", "Ga", "Gd", "Sb", "Gd", "Sb", "Sb", "Sb", "Gd", "Gd", "Gd", "Gd", "Gd", "Gd", "Si", "Si", "Si", "Si", "Si", "Si", "Gd", "Gd", "Gd", "Gd", "Gd", "Gd", "Si", "Si", "Si", "Si", "Si", "Si", "Gd", "Gd", "Gd", "Gd", "Gd", "Gd"], "cartesian_positions_angstrom": [[-6.037, 8.242, -17.76], [-3.13, 5.37, -17.706], [-0.172, 2.591, -17.665], [-3.505, 7.909, -17.137], [2.315, 2.261, -17.07], [-0.567, 5.048, -17.03], [-5.725, 5.715, -16.247], [0.14, 0.024, -16.184], [-2.698, 2.868, -16.076], [-5.024, 9.272, -15.044], [-2.201, 6.459, -14.948], [0.96, 3.653, -14.878], [-3.012, 11.368, -13.898], [-4.33, 4.261, -13.891], [-0.986, 1.595, -13.719], [0.008, 5.908, -12.849], [-7.069, 9.701, -12.877], [-3.986, 7.739, -12.651], [-5.669, 5.799, -12.134], [-2.09, 6.463, -11.349], [2.17, 6.284, -11.35], [-4.471, 10.533, -11.268], [-6.753, 8.521, -10.203], [2.206, 4.038, -10.035], [-2.18, 4.228, -9.966], [-2.047, 8.696, -9.925], [-4.498, 8.701, -8.542], [0.05, 4.275, -8.482], [4.29, 4.427, -8.444], [-4.267, 4.353, -8.32], [-0.008, 2.186, -6.869], [0.006, 6.459, -6.914], [-4.327, 6.575, -6.921], [-4.345, 10.866, -6.944], [-6.504, 6.504, -5.366], [2.168, 2.168, -5.366], [-2.168, 2.168, -5.366], [-2.168, 6.504, -5.366], [-6.504, 8.672, -3.833], [2.168, 4.336, -3.833], [-2.168, 4.336, -3.833], [-2.168, 8.672, -3.833], [-4.336, 4.336, -2.3], [-4.336, 8.672, -2.3], [0.0, 0.0, -2.3], [0.0, 4.336, -2.3], [-4.336, 6.504, -0.766], [-4.336, 10.84, -0.766], [0.0, 2.168, -0.766], [0.0, 6.504, -0.766], [-2.168, 2.168, 0.766], [-2.168, 6.504, 0.766], [-6.504, 6.504, 0.766], [2.168, 2.168, 0.766], [-2.168, 4.336, 2.3], [-2.168, 8.672, 2.3], [-6.504, 8.672, 2.3], [2.168, 4.336, 2.3], [0.0, 0.0, 3.833], [0.0, 4.336, 3.833], [-4.336, 4.336, 3.833], [-4.336, 8.672, 3.833], [0.0, 2.168, 5.366], [0.0, 6.504, 5.366], [-4.336, 6.504, 5.366], [-4.336, 10.84, 5.366], [-6.483, 6.573, 6.924], [2.17, 2.166, 6.919], [-2.166, 2.22, 6.834], [-2.185, 6.446, 6.904], [2.251, 4.436, 8.39], [-2.28, 4.283, 8.501], [-6.64, 8.704, 8.523], [-2.278, 8.646, 8.459], [-5.083, 11.25, 10.257], [-0.008, 4.304, 9.797], [-0.117, 8.416, 10.064], [-4.394, 8.759, 10.283], [-6.482, 6.562, 10.619], [1.032, 2.384, 11.332], [2.678, 5.239, 11.39], [-0.326, 6.274, 11.579], [-4.791, 5.109, 12.598], [-3.802, 12.169, 12.761], [-2.773, 7.214, 13.417], [-5.855, 9.962, 13.596], [-0.069, 4.056, 13.714], [0.755, 7.556, 14.656], [-2.228, 10.633, 14.812], [3.47, 4.899, 14.994], [-4.368, 8.42, 15.642], [-1.566, 5.595, 15.688], [1.4, 2.633, 15.797], [-1.824, 8.062, 16.269], [-4.792, 10.949, 16.391], [0.915, 5.163, 16.379], [-1.198, 3.06, 17.418], [-4.043, 5.897, 17.373], [-6.916, 8.777, 17.421], [2.435, 3.745, 18.535], [-0.47, 6.647, 18.505], [-3.295, 9.493, 18.477], [0.258, 1.56, 19.564], [-2.63, 4.478, 19.581], [-5.483, 7.314, 19.562], [2.078, 6.308, 20.143], [-0.78, 9.173, 20.134], [-3.674, 12.035, 20.132], [-0.084, 4.13, 21.208], [-2.95, 7.005, 21.217], [-5.858, 9.851, 21.177], [3.502, 4.814, 22.275], [0.656, 7.764, 22.341], [-2.235, 10.57, 22.301]]}, "structure_relaxed_in_r2scan": {"lattice_angstrom": [[4.336, 4.336, 0.0], [-8.672, 8.672, 0.0], [-1.311, 3.009, 41.19]], "species": ["Si", "Si", "Si", "Si", "Si", "Si", "Gd", "Gd", "Gd", "Gd", "Gd", "Gd", "Sb", "Sb", "Sb", "Sb", "Ga", "Sb", "Ga", "Ga", "Ga", "Gd", "Sb", "Sb", "Sb", "Sb", "Ga", "Ga", "Ga", "Ga", "Sb", "Sb", "Sb", "Sb", "Ga", "Ga", "Ga", "Ga", "Sb", "Sb", "Sb", "Sb", "Ga", "Ga", "Ga", "Ga", "Sb", "Sb", "Sb", "Sb", "Ga", "Ga", "Ga", "Ga", "Sb", "Sb", "Sb", "Sb", "Ga", "Ga", "Ga", "Ga", "Sb", "Sb", "Sb", "Sb", "Ga", "Ga", "Ga", "Ga", "Sb", "Sb", "Sb", "Sb", "Ga", "Ga", "Ga", "Ga", "Gd", "Sb", "Gd", "Sb", "Sb", "Sb", "Gd", "Gd", "Gd", "Gd", "Gd", "Gd", "Si", "Si", "Si", "Si", "Si", "Si", "Gd", "Gd", "Gd", "Gd", "Gd", "Gd", "Si", "Si", "Si", "Si", "Si", "Si", "Gd", "Gd", "Gd", "Gd", "Gd", "Gd"], "cartesian_positions_angstrom": [[-6.04, 8.254, -17.782], [-3.12, 5.374, -17.735], [-0.142, 2.62, -17.696], [-3.474, 7.917, -17.152], [2.32, 2.233, -17.137], [-0.576, 5.072, -17.081], [-5.731, 5.701, -16.228], [0.128, 0.037, -16.206], [-2.694, 2.887, -16.097], [-5.058, 9.261, -15.068], [-2.194, 6.436, -14.948], [0.971, 3.656, -14.931], [-3.068, 11.391, -13.871], [-4.32, 4.23, -13.874], [-0.978, 1.619, -13.695], [-0.011, 5.838, -12.813], [-7.079, 9.713, -12.921], [-3.978, 7.739, -12.646], [-5.692, 5.778, -12.187], [-2.087, 6.451, -11.33], [2.144, 6.289, -11.346], [-4.51, 10.55, -11.254], [-6.71, 8.502, -10.144], [2.208, 4.05, -10.0], [-2.2, 4.221, -9.949], [-2.052, 8.684, -9.917], [-4.492, 8.667, -8.516], [0.042, 4.29, -8.482], [4.309, 4.424, -8.418], [-4.284, 4.352, -8.309], [-0.01, 2.2, -6.86], [-0.0, 6.459, -6.905], [-4.32, 6.561, -6.892], [-4.341, 10.856, -6.936], [-6.504, 6.504, -5.366], [2.168, 2.168, -5.366], [-2.168, 2.168, -5.366], [-2.168, 6.504, -5.366], [-6.504, 8.672, -3.833], [2.168, 4.336, -3.833], [-2.168, 4.336, -3.833], [-2.168, 8.672, -3.833], [-4.336, 4.336, -2.3], [-4.336, 8.672, -2.3], [0.0, 0.0, -2.3], [0.0, 4.336, -2.3], [-4.336, 6.504, -0.766], [-4.336, 10.84, -0.766], [0.0, 2.168, -0.766], [0.0, 6.504, -0.766], [-2.168, 2.168, 0.766], [-2.168, 6.504, 0.766], [-6.504, 6.504, 0.766], [2.168, 2.168, 0.766], [-2.168, 4.336, 2.3], [-2.168, 8.672, 2.3], [-6.504, 8.672, 2.3], [2.168, 4.336, 2.3], [0.0, 0.0, 3.833], [0.0, 4.336, 3.833], [-4.336, 4.336, 3.833], [-4.336, 8.672, 3.833], [0.0, 2.168, 5.366], [0.0, 6.504, 5.366], [-4.336, 6.504, 5.366], [-4.336, 10.84, 5.366], [-6.484, 6.58, 6.926], [2.171, 2.177, 6.897], [-2.175, 2.201, 6.844], [-2.179, 6.44, 6.902], [2.306, 4.408, 8.365], [-2.264, 4.287, 8.494], [-6.71, 8.735, 8.473], [-2.306, 8.636, 8.427], [-5.152, 11.135, 10.286], [0.022, 4.299, 9.776], [-0.128, 8.455, 10.042], [-4.428, 8.677, 10.223], [-6.521, 6.564, 10.566], [0.984, 2.372, 11.347], [2.648, 5.195, 11.357], [-0.314, 6.296, 11.541], [-4.786, 5.169, 12.569], [-3.818, 12.109, 12.73], [-2.705, 7.191, 13.452], [-5.863, 9.931, 13.611], [0.002, 4.097, 13.704], [0.793, 7.562, 14.628], [-2.235, 10.626, 14.814], [3.504, 4.93, 14.944], [-4.359, 8.402, 15.661], [-1.565, 5.567, 15.704], [1.41, 2.628, 15.801], [-1.776, 8.05, 16.296], [-4.808, 10.979, 16.39], [0.977, 5.176, 16.402], [-1.193, 3.036, 17.446], [-4.06, 5.882, 17.386], [-6.924, 8.749, 17.432], [2.421, 3.719, 18.562], [-0.482, 6.607, 18.54], [-3.316, 9.475, 18.493], [0.274, 1.542, 19.609], [-2.605, 4.489, 19.615], [-5.483, 7.322, 19.603], [2.095, 6.295, 20.186], [-0.784, 9.17, 20.174], [-3.677, 12.036, 20.164], [-0.049, 4.137, 21.256], [-2.93, 7.025, 21.268], [-5.829, 9.87, 21.248], [3.538, 4.813, 22.345], [0.673, 7.779, 22.391], [-2.224, 10.59, 22.365]]}}], "notes_on_the_results": {"notes": ["in cells 1 and 2 the two interfaces together are rich in the semiconductor's anions, as the search could choose among a face's endings and add atoms; a real contact with fewer to draw on could have another barrier", "at electron barriers under 0.20 eV the Fermi level is inside r²SCAN's own conduction band, whose electrons may hold the barrier up", "in all of its cells the two crystals have mixed, so the interface isn't abrupt: the barrier there is that of the mixed layer found, and not of the contact's own crystal and face, and the interface energy includes the heat of that reaction, as far as this thin cell and short search let it go", "the search could add or remove atoms at the chemical potentials given, as if from a reservoir, and the interface energy includes what that gained; had the two crystals been their only source, with pure elements left over, the same cells would give 0.89 J/m², or less if those elements reacted in turn", "the calculated gap is 0.2 to 0.4 eV narrower than the measured one"]}, "run_times": ["structure search with the learned potential PET-MAD, 2 runs (114 to 193 atoms): 797 to 1,499 s each on 16 vCPUs (AMD EPYC).", "r²SCAN relaxation in our DFT code (193 atoms): 688 s on 60 vCPUs (Intel Xeon).", "r²SCAN single point in our DFT code (193 atoms): 900 s on 60 vCPUs (Intel Xeon).", "r²SCAN relaxation in our DFT code (114 atoms): 489 s on 16 vCPUs (AMD EPYC).", "r²SCAN single point in our DFT code (114 atoms): 445 s on 16 vCPUs (AMD EPYC)."]}